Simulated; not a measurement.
{"formula": "Na2Al2Si3O10", "space_group": "C2", "property": "second-order optical susceptibility", "method": {"name": "r²SCAN perturbation theory to third order, for the electrons at low frequency with the ions held", "program": "The DFT code, with our own scripts for the figures over directions", "known_error": "In our tests on 17 crystals with gaps over 1.5 eV in r²SCAN, a main entry was typically 15% from the one measured with infrared light and at worst 3 times it, in NaNO₂, and small entries were far rougher."}, "notes": ["The response has local fields but no excitons, and keeps r²SCAN's own gap, which is about 5.3 eV on its k-mesh, though a mesh can miss the band edges.", "d is half of χ⁽²⁾, in Voigt's notation with x along a, y along b and z normal to both. Symmetry, and Kleinman's at low frequency, gives the entries that aren't listed, and all change sign in the inverted crystal.", "A powder's d is Kurtz and Perry's root mean square over orientations, which ignores phase matching. The largest d is a size, without its sign.", "Miller's ratio is the powder's d over the cube of the mean linear susceptibility.", "The remaining notes are on the crystal's structure and ground state.", "The gap in r²SCAN is typically 20 to 30% too narrow, by our tests."], "caution": "The crystal's structure or ground state is in some doubt; see the notes after the results.", "values": {"powder_d_pm_per_V": 0.1, "largest_d_with_pump_and_harmonic_polarised_alike_pm_per_V": 0.15, "light_polarised_for_that_d": "at θ = 69° from z and φ = 145° from x", "d_pm_per_V": {"d16": 0.11, "d14": -0.08, "d22": -0.08, "d23": -0.04}, "refractive_indices_for_light_polarised": {"at θ = 39° from z and φ = 180° from x": 1.543, "at θ = 51° from z and φ = 0° from x": 1.545, "along b": 1.553}, "miller_ratio_pm_per_V": 0.037}, "structure": {"cell": {"a": 15.98, "b": 6.397, "c": 11.483, "beta": 133.7}, "sites": [["Na", "4c", 0.1178, 0, 0.3588], ["Na", "4c", 0.2486, 0.2854, 0.8609], ["Al", "4c", 0.0987, 0.5161, 0.2221], ["Al", "4c", 0.1312, 0.763, 0.7177], ["Si", "2a", 0, 0.9003, 0], ["Si", "2b", 0, 0.1468, 0.5], ["Si", "4c", 0.0943, 0.5193, 0.4637], ["Si", "4c", 0.1264, 0.2734, 0.0223], ["O", "4c", -0.0058, 0.7119, 0.6455], ["O", "4c", 0.0313, 0.2878, 0.4148], ["O", "4c", 0.0449, 0.4479, 0.8873], ["O", "4c", 0.0603, 1.0421, 0.9553], ["O", "4c", 0.1008, 0.7662, 0.1597], ["O", "4c", 0.1146, 1.0166, 0.645], ["O", "4c", 0.1537, 0.3272, 0.1829], ["O", "4c", 0.1585, 0.5529, 0.6486], ["O", "4c", 0.1777, 0.5093, 0.4298], ["O", "4c", 0.249, 0.2538, 0.0709]], "relaxed_in": "r²SCAN", "starting_structure": "a calculated one from the Materials Project"}, "ground_state": {"method": "r²SCAN", "program": "dft", "energy_above_hull_meV_per_atom": 45, "magnetic_order": "none"}, "notes_on_the_results": {"notes": ["The remaining notes are on the crystal's structure and ground state.", "Learned potentials relaxed some other structures of this formula and put them higher, and DFT didn't calculate them, so one may still be lower."]}, "run_times": {"this_property": ["r²SCAN DFPT Raman tensors and χ⁽²⁾ with their ground state (34 atoms, 18 k-points, further k-points of its own for the field's response): 77 s on 16 vCPUs (Intel Xeon)."]}}